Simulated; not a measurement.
{"formula": "Hf4CuGa", "space_group": "P4/mcc", "property": "orbital make-up of the electronic states", "method": {"name": "r²SCAN, with Löwdin's projections of the states", "program": "our DFT code", "known_error": "In our tests on 61 crystals, our DFT code and VASP agreed within 0.05 eV on a centre and 1 point on a share nine times in ten, but another choice of orbitals often changes a share by 10 to 60% of itself, and typically moves a centre by 0.1 eV, or by 0.3 for an early metal's d and 0.7 for a metal's p."}, "notes": ["Our DFT code projects the states on free atoms' orbitals, made orthogonal by Löwdin's method, and our own script averages over energy, so counts and shares are approximate.", "A shell's centre is the mean energy of the middle 80% of its filled states, over all its element's atoms, and its marks are the means around their 10% and 90% points. Its count includes its share of the bonds, so a formally empty shell has one too.", "Energies are from the Fermi level, and states are counted down to −12 eV, or −17 for Hf 5d, Ga 4s and Ga 4p. A shell may have gaps between its marks, so its centre is a mean and needn't be a level. Weight in a distant band can pull a mark far out, and the centre too.", "Densities of states are of both spins, and are converged to about 5%, except beside narrow peaks and in dips. Those at the Fermi level are averaged over about 0.1 eV, so beside a steep edge they take in its tail.", "The rest of the states lies in shells that aren't named, such as most elements' outer s, or in no orbital, as between the atoms. Most metals' empty p shells aren't projected on, so their neighbours' counts and shares take in part of that weight.", "These states are calculated without spin–orbit coupling, which would split Hf 5d."], "values": {"filled_shells": {"Hf 5d": {"electrons_per_atom": 3.0, "centre_eV": -1.43, "lower_mark_eV": -4.3, "upper_mark_eV": -0.2}, "Cu 3d": {"electrons_per_atom": 9.6, "centre_eV": -3.72, "lower_mark_eV": -4.3, "upper_mark_eV": -2.8}, "Ga 4s": {"electrons_per_atom": 1.0, "centre_eV": -6.67, "lower_mark_eV": -8.8, "upper_mark_eV": -2.4}, "Ga 4p": {"electrons_per_atom": 2.5, "centre_eV": -2.5, "lower_mark_eV": -6.3, "upper_mark_eV": -0.4}}, "states_at_the_fermi_level_per_eV_per_atom": 1.06, "mean_states_per_eV_per_atom_in_ranges_from_the_fermi_level": {"−1.5 to 0 eV": 1.13, "−0.3 to 0 eV": 1.18, "0 to 0.3 eV": 0.92, "0 to 1.5 eV": 0.66}, "shares_at_the_fermi_level_percent": {"Hf 5d": 80, "Ga 4p": 5, "Cu 3d": 2, "Ga 4s": 1, "the rest": 12}, "states_at_the_fermi_level_per_eV_per_atom_of_its_element": {"Hf 5d": 1.26, "Cu 3d": 0.13, "Ga 4s": 0.051, "Ga 4p": 0.34}}, "structure": {"cell": {"a": 6.595, "c": 5.261}, "sites": [["Hf", "8m", 0.1529, 0.3392, 0], ["Cu", "2a", 0, 0, 0.25], ["Ga", "2c", 0.5, 0.5, 0.25]], "relaxed_in": "r²SCAN", "starting_structure": "a calculated one from the Alexandria database"}, "ground_state": {"method": "r²SCAN", "program": "our DFT code", "energy_above_hull_meV_per_atom": 45, "magnetic_order": "none"}, "notes_on_the_results": {"notes": ["Within 1.5 eV of the Fermi level the density of states, per eV and atom and averaged over about 0.1 eV, is highest (1.54) at −0.75 eV. It stays above half of that from −1.28 to +0.42 eV. Within 1.5 eV of the Fermi level it is lowest (0.45) at the upper end of that range."]}, "run_times": {"this_property": ["Our DFT code, r²SCAN single point with density of states (12 atoms, 252 k-points, 1,300-point k-mesh for the density of states): 51 s on 16 vCPUs (Intel Xeon)."]}}